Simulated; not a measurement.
{"formula": "Cd2ZnTe3", "space_group": "Cc", "property": "point defect", "of": {"defect": "Al on Zn's site"}, "method": {"name": "HSE06 supercell at one k-point, with the atoms held where r²SCAN+rVV10 left them after a search in PBEsol, and corrected for its size", "program": "VASP 6.6.1, with our DFT code for the band gap and the permittivities, and pydefect 0.10.1 for the correction", "known_error": "Twenty donors' levels were 0.13 eV from measured ones on average, but the eight deeper than 0.1 eV were 0.3 off and the worst 1.2."}, "notes": ["Charges from +1 to −1 were calculated, in a supercell of 48 atoms whose images lie 11.9 Å apart. There, at one mean-value k-point, away from Γ, VASP relaxed eleven defect structures with PBEsol, and then, with r²SCAN+rVV10, the best at each charge that the defect held. A relaxation stops, often at its first step in the second functional, once it is predicted to gain under 4 meV more in the first or 8 meV in the second, and that gain is counted. One that runs out of steps may have up to 50 meV left. The size correction (after Kumagai and Oba) uses a static permittivity of 10.5 to 10.6 by axis.", "Only the nearest neighbours are listed, so longer bonds may be left out.", "A shallow level's depth isn't the hybrid's own, since the model takes its mass and permittivity from the study in r²SCAN.", "The remaining notes are on the crystal's structure and ground state.", "The gap in r²SCAN+rVV10 is typically 20 to 30% too narrow, by our tests.", "With spin–orbit coupling a gap in r²SCAN+rVV10 is usually too narrow, so it needn't be nearer the real one than the gap without."], "caution": "Some of these results are doubtful; see the notes after them.", "values": {"host_band_gap_eV": 1.76, "stable_charges": [1, 0], "transition_levels": [{"charges": "+1/0", "above_valence_band_eV": 1.75, "below_conduction_band_eV": 0.01, "kind": "shallow donor"}]}, "structure": {"cell": {"a": 7.791, "b": 13.542, "c": 7.771, "beta": 109.16}, "sites": [["Cd", "4a", 0, 0.0845, 0], ["Cd", "4a", 0.0022, 0.2542, 0.4994], ["Zn", "4a", 0.0006, 0.4203, 0.9987], ["Te", "4a", 0.1166, 0.4253, 0.3602], ["Te", "4a", 0.1208, 0.2601, 0.8823], ["Te", "4a", 0.1423, 0.0843, 0.3832]], "relaxed_in": "r²SCAN+rVV10", "starting_structure": "a calculated one from the Alexandria database"}, "ground_state": {"method": "r²SCAN+rVV10", "program": "our DFT code", "energy_above_hull_meV_per_atom": 4, "magnetic_order": "none"}, "notes_on_the_results": {"notes": ["VASP then ran HSE06 on two of the defect's structures and on the perfect cell, with the atoms held. Those are the states that were stable in r²SCAN or might become so, and the hybrid hasn't tested any other charge. The valence-band top is the perfect cell's highest level, moved by r²SCAN's step from its k-point to the true top, and the gap of 1.8 eV is HSE06's by our DFT code. These values leave out spin–orbit coupling, which narrows the ground state's gap by 0.26 eV.", "As the Fermi level rises through the gap, the defect's charge goes from +1 to 0. (+1/0) is shallow: no deeper state of its electron was found, and a hydrogen-like model with a calculated band mass of 0.11 free-electron masses binds it by roughly 0.014 eV. No negative state was found to be stable in the gap.", "Counting from the valence-band top, the study from r²SCAN+rVV10's energies, in the same gap, has (+1/0) shallow, about 0.014 eV from the conduction-band bottom by a hydrogen-like model.", "At a charge of +1, it has 4 Te at 2.65 Å, where Zn had 4 Te at 2.64 Å.", "In HSE06 some of the charge is in a band at a charge of 0, so that state is left out.", "At a charge of −1 the extra electrons spread widely from each of the search's usual starting structures that settled in PBEsol, whose conduction band lies too low. So four distorted starting structures were relaxed again at a k-point where that band lies 0.28 eV higher. The lowest structure that kept those electrons localised was relaxed in r²SCAN+rVV10 at the usual k-point, and kept them there too.", "These further numbers aren't settled. A state at a charge of 0 isn't counted, since some of the charge is in a band. If it is counted, then by HSE06's own states, at +1 and 0, (+1/0) lies 0.54 eV inside the conduction band. The energy of so spread an electron depends on the cell. At its one k-point, the perfect crystal's lowest empty level lies 0.85 eV above the conduction-band bottom, and the electron gains up to 0.08 eV by exchange with itself."]}, "run_times": {"this_property": ["Our DFT code, r²SCAN single point, 2 runs (12 atoms): 16 s (3×3×3 k-mesh) and 49 s (108 k-points) on 4 vCPUs (AMD EPYC).", "Our DFT code, r²SCAN single point with band energies (12 atoms, 3×3×3 k-mesh, bands at 80 k-points): 20 s on 16 vCPUs (AMD EPYC).", "Our DFT code, r²SCAN single point with band energies, 2 runs (12 atoms): 19 s (3×3×3 k-mesh, bands at 5 k-points) and 30 s (60 k-points, bands at 4 k-points) on 4 vCPUs.", "Our DFT code, HSE06 single point (12 atoms, 36 k-points): 2.8 min on 16 vCPUs (AMD EPYC).", "Our DFT code, r²SCAN DFPT Γ-point phonons, permittivity and Born charges with their ground state (12 atoms, 4×4×4 k-mesh, 6×6×6 k-mesh for the density and further k-points of its own for the field's response): 3.5 min on 16 vCPUs (AMD EPYC).", "pydefect, finite-size charge corrections, 12 runs: 2 to 3 s each on 4 vCPUs (AMD EPYC), summing to 25 s.", "Its runs, timed or not, include those on the perfect crystal, and the semilocal search for the defect's structures."]}}